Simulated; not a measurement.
{"formula": "Ba2YAlSe5", "space_group": "P-1", "property": "point defect", "of": {"defect": "Zr on Y's site"}, "method": {"name": "HSE06 supercell at one k-point, with the atoms held where r²SCAN+rVV10 left them after a search in PBEsol, and corrected for its size", "program": "VASP 6.6.1, with our DFT code for the band gap and the permittivities, and pydefect 0.10.1 for the correction"}, "notes": ["Charges from +1 to −1 were calculated, in a supercell of 54 atoms whose images lie 10.6 Å apart. There, at one mean-value k-point, away from Γ, VASP relaxed eleven defect structures with PBEsol, and then, with r²SCAN+rVV10, the best at each charge that the defect held. A relaxation stops, often at its first step in the second functional, once it is predicted to gain under 4 meV more in the first or 8 meV in the second, and that gain is counted. One that runs out of steps may have up to 50 meV left. The size correction (after Kumagai and Oba) uses a static permittivity of 11.5 to 12.5 by axis.", "Where Zr has a partly filled d or f shell, its levels are less sure, since its structures and spins come from semilocal functionals, and a hybrid too can misplace such a shell.", "Only the nearest neighbours are listed, so longer bonds may be left out.", "The remaining notes are on the crystal's structure and ground state.", "The gap in r²SCAN+rVV10 is typically 20 to 30% too narrow, by our tests."], "caution": "Some of these results are doubtful; see the notes after them.", "structure": {"cell": {"a": 7.293, "b": 8.683, "c": 9.424, "alpha": 103.57, "beta": 102.9, "gamma": 107.46}, "sites": [["Ba", "2i", 0.1308, 0.4759, 0.2893], ["Ba", "2i", 0.1627, 0.991, 0.2951], ["Y", "2i", 0.4977, 0.2295, 0.998], ["Al", "2i", 0.3044, 0.3717, 0.6899], ["Se", "2i", 0.008, 0.7582, 0.5057], ["Se", "2i", 0.2037, 0.9108, 0.9453], ["Se", "2i", 0.2117, 0.4076, 0.9252], ["Se", "2i", 0.4815, 0.6499, 0.6876], ["Se", "2i", 0.488, 0.1866, 0.6852]], "relaxed_in": "r²SCAN+rVV10", "starting_structure": "a guess, made by putting other elements into another crystal's structure, and relaxing or resizing it with learned potentials"}, "values": {"host_band_gap_eV": 2.53, "stable_charges": [1, 0], "further_charges_may_be_stable": true, "transition_levels": [{"charges": "+1/0", "above_valence_band_eV": 2.08, "below_conduction_band_eV": 0.45}]}, "ground_state": {"method": "r²SCAN+rVV10", "program": "our DFT code", "energy_above_hull_meV_per_atom": 0, "magnetic_order": "none"}, "notes_on_the_results": {"notes": ["VASP then ran HSE06 on three of the defect's structures and on the perfect cell, with the atoms held. Those are the states that were stable in r²SCAN or might become so, with any other spin that lay lowest in PBEsol but that neither of the two could hold, and the hybrid hasn't tested any other charge. The valence-band top is the perfect cell's highest level, moved by r²SCAN's step from its k-point to the true top, and the gap of 2.5 eV is HSE06's by our DFT code.", "As the Fermi level rises through the gap, the defect's charge goes from +1 to 0. (+1/0) lies 2.08 eV above the valence-band top and 0.45 eV below the conduction-band bottom. No negative state was found to be stable in the gap (but no starting structure put a second electron into the first one's distortion).", "Counting from the valence-band top, the study from r²SCAN+rVV10's energies, in the same gap, has (+1/0) at 1.91 eV. That study's energy at a charge of 0 isn't plain r²SCAN's, whose self-interaction tends to spread a carrier. The trapped electron's energy is taken from its orbital, as calculated in the same structure without that carrier.", "At a charge of +1, it has 6 Se at 2.60 to 2.95 Å, where Y had 6 Se at 2.80 to 3.03 Å. At a charge of 0, with one unpaired electron and 83% of the atoms' spin on one Zr, it has 6 Se at 2.68 to 3.03 Å, where Y had 6 Se at 2.80 to 3.03 Å.", "With self-interaction taken out, the study in r²SCAN traps an electron 0.62 eV from the conduction-band bottom, at a charge of 0. Methods can differ by half an eV or more on such a carrier, even on one structure.", "HSE06 often makes so wide a gap too narrow, by a few tenths of an eV or, in the widest, by over 2 eV, so levels may lie further from one edge or both than is given, and one just inside the true gap may be missed."], "on_the_method": {"known_error": "Twenty donors' levels were 0.13 eV from measured ones on average, but the eight deeper than 0.1 eV were 0.3 off and the worst 1.2."}}, "run_times": {"this_property": ["Our DFT code, r²SCAN single point (18 atoms, 24 k-points): 19 s on 4 vCPUs (AMD EPYC).", "Our DFT code, r²SCAN single point (18 atoms, 80 k-points): 17 s on 16 vCPUs (AMD EPYC).", "Our DFT code, r²SCAN single point with band energies, 3 runs (18 atoms, 24 k-points): from 10 s (bands at 14 k-points) to 22 s (bands at 93 k-points) on 16 vCPUs (AMD EPYC), summing to 44 s.", "Our DFT code, HSE06 single point with band energies (18 atoms, 24 k-points, bands at 1 k-point): 3.9 min on 32 vCPUs (Intel Xeon).", "Our DFT code, r²SCAN single point with band energies (18 atoms, 36 k-points, bands at 4 k-points): 8 s on 16 vCPUs (AMD EPYC).", "Our DFT code, r²SCAN DFPT Γ-point phonons, permittivity and Born charges with their ground state (18 atoms, 36 k-points, further k-points of its own for the field's response): 94 s on 16 vCPUs (AMD EPYC).", "pydefect, finite-size charge corrections, 17 runs: 1 to 3 s each on 4 vCPUs (AMD EPYC), summing to 37 s.", "Its runs, timed or not, include those on the perfect crystal, and the semilocal search for the defect's structures."]}}